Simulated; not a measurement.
{"formula": "NbSeS", "space_group": "R3m", "property": "band gap", "method": {"name": "HSE06, without phonons or spin–orbit coupling", "program": "our DFT code", "known_error": "In our one test on a magnet of a 4d or 5d metal HSE06's gap was about 2 eV wider than the measured one, and in 44 magnetic insulators of 3d metals it missed by 0.7 eV on average."}, "notes": ["Whether the gap is direct is judged in the zone of the magnetic cell, which is 4 times as large as the crystal's primitive cell and folds its bands.", "An atomic sphere holds only a third to three quarters of a 4d or 5d ion's spin.", "The remaining notes are on the crystal's structure and ground state.", "r²SCAN+rVV10 can choose the wrong magnetic order, or give one to a crystal that really has none."], "caution": "Some of these results are doubtful; see the notes after them.", "structure": {"cell": {"a": 3.404, "c": 18.809}, "sites": [["Nb", "3a", 0, 0, 0], ["Se", "3a", 0, 0, 0.4247], ["S", "3a", 0, 0, 0.2534]], "relaxed_in": "r²SCAN+rVV10", "starting_structure": "a calculated one from the Open Quantum Materials Database"}, "values": {"band_gap_eV": 0.61, "gap_type": "indirect", "least_direct_gap_eV": 0.7, "sizes_of_the_largest_moments_within_atomic_spheres_μB": {"Nb": 0.51}}, "ground_state": {"method": "r²SCAN+rVV10", "program": "our DFT code", "energy_above_hull_meV_per_atom": 9, "band_gap_eV": 0.23, "magnetic_order": "antiferromagnetic"}, "repeats": [{"of": "relaxation and ground state", "report": ["VASP relaxed NbSeS again in r²SCAN+rVV10, from our DFT code's structure but with its own starting spins, with VASP's own PAW files and energies of the elements. Our DFT code's values are in brackets.", "It has space group R3m, with a = 3.405 Å (3.404 Å), c = 18.818 Å (18.809 Å), and no atom shifted by more than 0.001 Å within the cell.", "Formation energy: −1.121 eV per atom (−1.118).", "Volume: 20.99 Å³ per atom (20.97).", "Gap in HSE06: 0.61 eV (0.61).", "Gap in r²SCAN+rVV10: 0.23 eV (0.23).", "Net moment: 0.00 μB per formula unit (0.00).", "Largest site moment: 0.45 μB (0.44).", "Magnetism: undecided, since the lowest states are too close to rank with confidence. One has a net moment of 0.9 μB per formula unit, and the results here are for another, which is antiferromagnetic, with no net moment. Spins are parallel out to 3.40 Å, and opposed in all of the Nb–Nb pairs at 5.90 Å and in none at 6.57 Å. The spins form alternating (101) layers, 5.8 Å apart. The moments within atomic spheres, whose radii are about 0.4 of each atom's shortest bond and so grow with it, are Nb ±0.45 and ±0.12 μB.", "This is the lowest state found from ten collinear starts. On the structure relaxed from parallel spins, rougher runs with fewer k-points give the states these energies in meV per magnetic atom, by the share of Nb–Nb pairs that are opposed: this order (all at 5.90 Å and none at 6.57 Å), −1.0; parallel (0.5 μB on Nb), 0; none at 5.90 Å and half at 6.57 Å (0.4 μB on Nb), +3.0; none at 5.90 Å and all at 6.57 Å (0.4 μB on Nb), +3.6. With each relaxed and with the full k-points, this state lies 3.7 meV per magnetic atom below parallel spins. The gap depends on the order: in r²SCAN+rVV10 and on the same k-points, the other state, with a net moment of 0.9 μB per formula unit, has no gap. The list leaves out the state without moments, which lies at +95. The atoms that count as magnetic here are half of the Nb.", "This order shifts atoms by up to 0.01 Å, which is averaged out in the structure above.", "For the gap, VASP ran HSE06 on a coarse k-mesh. Its gap is corrected by the change in our DFT code's from that mesh to the ground state's, which is +0.03 eV."], "run_times": {"this_calculation": ["The learned potential PET-OMat, finite-difference Hessian to precondition DFT's relaxation, 4 runs: from 11 s (3 atoms) to 13 s (12 atoms) on 4 vCPUs (AMD EPYC), summing to 47 s.", "Our DFT code, HSE06 single point with band energies (12 atoms, 12 k-points, bands at 3 k-points, spin-polarised): 32 s on 16 vCPUs (AMD EPYC)."]}}, {"of": "a hybrid functional", "report": ["VASP repeated HSE06 on the ground state's structure, at the same band edges, and found a gap of 0.61 eV. It ran on a coarse k-mesh. Its gap is corrected by the change in our DFT code's from that mesh to a finer one, which is +0.03 eV and is included in that figure.", "Moments in HSE06: Nb 0.17 to 0.51 (0.12 to 0.44 before) μB, with a net moment of 0.00 μB per formula unit."], "run_times": {"this_calculation": ["Our DFT code, HSE06 single point with band energies (12 atoms, 12 k-points, bands at 3 k-points, spin-polarised): 32 s on 16 vCPUs (AMD EPYC)."]}}], "notes_on_the_results": {"notes": ["HSE06 can hold up moments and open a false gap in a compound of a 4d or 5d metal that is really a metal, as many ruthenates and molybdates are.", "The remaining notes are on the crystal's structure and ground state.", "In its magnetic order, a distortion shifts atoms by up to 0.01 Å, which is averaged out in the structure that is given.", "Calculated moments can open a gap as narrow as this crystal's in one that is really a metal, as r²SCAN's do in TaSe₂, though a real gap may also be wider."]}, "run_times": {"this_property": ["Our DFT code, HSE06 single point with band energies, 2 runs (12 atoms, 36 k-points, spin-polarised): 54 s (bands at 5 k-points) and 81 s (bands at 9 k-points) on 16 vCPUs (AMD EPYC).", "Our DFT code, PBEsol+U single point (12 atoms, 15 k-points, spin-polarised): 10 s on 4 vCPUs (AMD EPYC).", "Our DFT code, HSE06 single point (12 atoms, 36 k-points, spin-polarised): 3.4 min on 16 vCPUs (AMD EPYC).", "Together these used 92 vCPU-minutes."]}}